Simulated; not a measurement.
{"formula": "MnSbSe2Cl", "space_group": "C2/m", "property": "magnetocrystalline anisotropy and orbital moments", "method": {"name": "r²SCAN with spin–orbit coupling, in the projected form, by second variation, without the spins' canting", "program": "dft", "known_error": "On insulators with first-row d³ or high-spin d⁵ ions in our tests, it missed the measured anisotropy by up to 0.35 meV per magnetic atom. On eight of those in the DFT code, second variation missed by up to 0.13 meV, which was half of that crystal's measured value, and gave the wrong sign for one with a tiny anisotropy. r²SCAN has no unique form for spins that can tilt. On 60 random magnets with small cells, in the DFT code but with older PAW data and coarser k-meshes, the spin–orbit part in its multicollinear form, which we trust less, differed from the projected form's by a median of 21%, and had the other sign for 6."}, "notes": ["In the calculated order, spins are parallel out to 3.89 Å, and opposed in all of the Mn1–Mn2 pairs at 4.90 Å and in all at 6.25 Å. An element's sites are numbered as they come in the structure. The real crystal's pattern can be another.", "The anisotropy is for 0 K, and includes the dipolar energy. We haven't tested the orbital moments against measurements.", "The remaining notes are on the crystal's structure and ground state.", "Without a U, the gap in r²SCAN+rVV10 of a compound with moments on an open d shell can be several times too narrow.", "r²SCAN+rVV10 can choose the wrong magnetic order, or give one to a crystal that really has none."], "caution": "Some of these results are doubtful; see the notes after them.", "structure": {"cell": {"a": 12.938, "b": 3.887, "c": 9.795, "beta": 92.41}, "sites": [["Mn", "2a", 0, 0, 0], ["Mn", "2c", 0, 0, 0.5], ["Sb", "4i", 0.2819, 0, 0.3032], ["Se", "4i", 0.0787, 0, 0.7501], ["Se", "4i", 0.3632, 0, 0.5533], ["Cl", "4i", 0.3807, 0, 0.9278]], "relaxed_in": "r²SCAN+rVV10", "starting_structure": "a calculated one, made by putting other elements into a structure from the Materials Project or the Crystallography Open Database and relaxing it with the learned potential PET-OMat"}, "values": {"anisotropy_constant_MJ_per_m3": 0.01, "anisotropy_energy_meV_per_magnetic_atom": 0.008, "easy_axis": "b", "hard_axis": "[1 0 0.36]", "direction_is_clear_of_the_known_error": false, "orbital_moments_μB": {"spins along b": {"Mn1": 0.007, "Mn2": 0.013, "Se2": -0.004}, "spins along [−0.18 0 1]": {"Mn1": 0.004, "Mn2": 0.015, "Se2": -0.002}}}, "ground_state": {"method": "r²SCAN+rVV10", "program": "dft", "energy_above_hull_meV_per_atom": 10, "magnetic_order": "antiferromagnetic"}, "notes_on_the_results": {"notes": ["Spin–orbit coupling is added to the collinear state by second variation. In r²SCAN the spin moments within atomic spheres are Mn1 ±4.42, Mn2 ±4.31, Cl ±0.06 μB. Without spin–orbit coupling, and on a rough k-mesh, the gap is about 1.6 eV.", "The easiest direction comes out as b. Spins along [−0.18 0 1] cost 0.0080 meV per magnetic atom more, and along [1 0 0.36], the hardest, 0.1000. The barrier between the first two is K = 0.0105 MJ/m³, to within about 0.0040 from the k-points and their smearing. K is less than semilocal functionals usually miss by in an insulator, so which direction is easier isn't settled.", "In meV per magnetic atom, the energy along [−0.18 0 1] less that along b is made of −0.080 from spin–orbit coupling in second variation and +0.088 from the dipolar fields between the atoms (without a sample's shape). Half the change in each element's spin–orbit energy is Mn −0.060, Sb −0.018, Se +0.012, Cl −0.014. That splits what two elements cause together equally between them, and would add up to the first part if second order were exact.", "Orbital moments are means over a site's atoms, projected on orthogonalised (Löwdin) atomic orbitals, in second variation, and positive where parallel to the atom's spin.", "The dipolar part is summed over the spin density of the run without spin–orbit coupling. It leaves out each atom's field on itself, taking an atom to be all the points that lie nearest to it. With touching spheres as the atoms, it would be +0.087 meV per magnetic atom, in place of +0.088.", "In its projected form, r²SCAN sees the spin density only along the direction that is being tested, so a tilt of the spins away from that direction has no exchange field. Symmetry lets the spins cant when they lie along some of these directions. The projected form leaves out the energy of that canting, which can exceed the whole anisotropy, and reverse its sign. Second variation in the multicollinear form, which includes canting but can also give an ion a false anisotropy, above all one of spin ½, would make the whole energy along [−0.18 0 1] less that along b −0.0095 meV per magnetic atom, in place of +0.0080, and [−0.11 0 1] the easiest direction.", "The finest k-mesh has 192 points, with a smearing of 0.05 eV. The directions are compared by their free energies at that smearing. The PAW data and the cutoff, of 528 eV, are the defaults of the DFT code."]}, "run_times": {"this_property": ["r²SCAN single point (20 atoms, 24 k-points, spin-polarised): 13 s on 8 vCPUs (Intel Xeon).", "NumPy and SciPy, dipolar sum over the spin density: 10 s on 8 vCPUs (Intel Xeon).", "r²SCAN single point with force-theorem magnetic anisotropy, continued from the converged state, 3 runs (20 atoms, 24 k-points, spin-polarised): from 62 s to 4.6 min (192-point k-mesh for the non-self-consistent bands) on 8 vCPUs (Intel Xeon), summing to 8.6 min.", "Together these used 72 vCPU-minutes."]}}